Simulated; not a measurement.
{"formula": "CsBF4", "space_group": "Pnma", "property": "point defect", "of": {"defect": "interstitial B"}, "method": {"name": "r²SCAN supercell at one k-point, searched from several starting structures in PBEsol, corrected for its size, and set against HSE06's band edges", "program": "VASP 6.6.1, with our DFT code for the band edges and the permittivity, and pydefect 0.10.1 for the correction"}, "notes": ["Charges from +3 to −3 were calculated, in a supercell of 48 atoms whose images lie 9.5 Å apart. There, at one mean-value k-point, away from Γ, VASP relaxed 14 defect structures with PBEsol, and then, with r²SCAN, the best at each charge that the defect held. A relaxation stops, often at its first step in the second functional, once it is predicted to gain under 4 meV more in the first or 8 meV in the second, and that gain is counted. One that runs out of steps may have up to 50 meV left. The size correction (after Kumagai and Oba) uses a static permittivity of 4.2 to 5.4 by axis.", "Each charge's spin was chosen at a k-point that splits degenerate levels, and in PBEsol unless another came close there, so a higher one may be the true one. Only its likeliest places were calculated, so a lower one may have been missed. Only the nearest neighbours are listed, so longer bonds may be left out.", "The remaining notes are on the crystal's structure and ground state.", "The gap of a halide in r²SCAN is typically 25 to 35% too narrow, by our tests."], "caution": "Some of these results are doubtful; see the notes after them.", "structure": {"cell": {"a": 9.73, "b": 5.702, "c": 7.653}, "sites": [["Cs", "4c", 0.1967, 0.25, 0.1559], ["B", "4c", 0.0406, 0.25, 0.7047], ["F", "4c", 0.1237, 0.25, 0.556], ["F", "4c", 0.4013, 0.25, 0.8405], ["F", "8d", 0.0693, 0.0494, 0.806]], "relaxed_in": "r²SCAN", "starting_structure": "a measured one from the Crystallography Open Database"}, "values": {"stable_charges": null, "transition_levels": null, "formation_energy_with_fermi_level_at_valence_band_top_eV": null, "formation_energy_with_fermi_level_in_mid_gap_eV": null}, "ground_state": {"method": "r²SCAN", "program": "our DFT code", "energy_above_hull_meV_per_atom": 0, "magnetic_order": "none"}, "notes_on_the_results": {"notes": ["The band edges are HSE06's, by our DFT code, 10.0 eV apart. Aligned by the mean electrostatic potential, HSE06's valence-band top lies 1.15 eV below r²SCAN's, and its conduction-band bottom 0.16 eV above r²SCAN's, whose gap is 8.74 eV with the supercell's settings. Unless it is said below, a deep level stays put while those edges move, so its depth changes by that edge's shift.", "The defect's levels aren't settled, since at a charge of −2 and −3 the whole cell rearranged. Started from the same rearrangement, the perfect supercell gains nothing that matters in PBEsol, so the rearrangement is the defect's own, and reaches too far for this cell.", "The study goes on without counting those runs of the defect, so none of the numbers below is settled. That leaves no calculated state at a charge of −2 and −3, though one there may be stable. It may lie far lower, so any formation energy below may be far too high, and any charge beyond those that were calculated is a guess. As the Fermi level rises through the gap, the defect's charge goes from +3 to +1, then 0, then −1. (+3/+1) lies 5.19 eV above the valence-band top and 4.85 eV below the conduction-band bottom. It takes more than one electron at once (negative U), and there the charge +2 lies 0.32 eV higher. (+1/0) lies 7.56 eV above the valence-band top and 2.48 eV below the conduction-band bottom. (0/−1) lies 8.09 eV above the valence-band top and 1.95 eV below the conduction-band bottom.", "At a charge of +3, it has 4 F at 1.36 to 1.55 Å, and 4 F atoms have moved 1.4 to 1.8 Å off their sites. At a charge of +1, it has 1 F at 1.28 Å, and 3 F atoms have moved 1.2 to 1.6 Å off their sites. At a charge of 0, with one unpaired electron and 83% of the atoms' spin on one B, it has 1 F at 1.65 Å. At a charge of −1, with two unpaired electrons and 84% of the atoms' spin on one B, it has 3 F at 2.56 to 2.93 Å, and one F atom has moved 1.5 Å away from it.", "Formation energy, not settled: 3.65 eV with the Fermi level in mid-gap (−11.41 eV at the valence-band top and 4.59 eV at the conduction-band bottom), under the conditions of growth that favour the defect most, with a chemical potential, counted from the element at 0 K, of 0.00 eV for B, in equilibrium with elemental B. Under the conditions that favour it least, it costs 10.58 eV more. Where the energy is below zero, the defect would form until it had moved the Fermi level.", "At a charge of +2 the defect can capture an electron from the conduction-band bottom, which frees 5.17 eV. Its luminescence isn't settled, since its levels aren't, so these numbers are only for information. The atoms then move, by 14.3 amu^½ Å in mass-weighted distance, and give 3.24 eV to phonons, so the emission peaks at 1.93 eV. Of that relaxation, 0.59 eV is the correction for the cell's size, mostly for the ions' polarisation beyond it. The motion and its forces are only those within the cell. By the forces that set off that motion, the phonons' mean energy is 52 meV, and so the Huang–Rhys factor is 62. That makes the band 0.97 eV wide at half its height in the cold, and 1.11 eV at 300 K. The two states' parabolas cross 0.29 eV up, which is the classical barrier to capture without light. Any error in HSE06's gap passes into these energies. This capture is at the level (+2/+1), 4.87 eV above the valence-band top and 5.17 eV below the conduction-band bottom. That isn't among the levels above, since the state at a charge of +2 misses being stable by 0.32 eV where it comes nearest. In that state, with one unpaired electron and 74% of the atoms' spin on one B, it has 3 F at 1.37 to 1.61 Å, and one F atom has moved 2.0 Å off its site.", "At a charge of +3, −2 and −3 at least one starting structure didn't settle, or rearranged the whole cell, and is left out.", "These further numbers aren't settled. States at a charge of −2 and −3 aren't counted, since the whole cell rearranged. If they are counted, then by r²SCAN's own states, at +3, +2, +1, 0, −1, −2 and −3, the uncounted state at a charge of −2 misses being stable by 0.44 eV, and the uncounted state at a charge of −3 misses being stable by 2.81 eV.", "The remaining notes are on the crystal's structure and ground state.", "Learned potentials relaxed some other structures of this formula and put them higher, and DFT didn't calculate them, so one may still be lower."], "on_the_method": {"known_error": "This sort of defect wasn't checked systematically, but donors' levels deeper than 0.1 eV were 0.4 eV from measured ones on average, and anion vacancies' 0.6 eV; formation energies were 0.5 eV off for Schottky and Frenkel pairs, nearly all in halides, and a like calculation of neutral oxygen vacancies was 0.8 eV off."}}, "run_times": {"this_property": ["Our DFT code, r²SCAN single point (24 atoms, 24 k-points): 24 s on 4 vCPUs (Intel Xeon).", "Our DFT code, HSE06 single point (24 atoms, 18 k-points): 45 s on 16 vCPUs (AMD EPYC).", "Our DFT code, r²SCAN single point with band energies (24 atoms, 54 k-points, bands at 4 k-points): 34 s on 4 vCPUs (Intel Xeon).", "Our DFT code, r²SCAN DFPT Γ-point phonons, permittivity and Born charges with their ground state (24 atoms, 24 k-points, further k-points of its own for the field's response): 32 s on 16 vCPUs (AMD EPYC).", "pydefect, finite-size charge corrections, 21 runs: 2 to 3 s each on 4 vCPUs, summing to 48 s.", "Its runs, timed or not, include those on the perfect crystal, and any on an element, but not those behind its hull of competing phases."]}}